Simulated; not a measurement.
{"formula": "Pb2(OH)2BrCl", "space_group": "Cm", "property": "band gap", "method": {"name": "HSE06, without phonons or spin–orbit coupling, but for the values that name the coupling", "program": "dft", "known_error": "In our tests on ten halides of Tl or Pb, HSE06 without spin–orbit coupling missed the measured gap by 0.3 eV on average, either way."}, "notes": ["HSE06's band edges were sought on its k-mesh, at points where the ground state's bands lie at or near their edges, and where its own levels pointed to a narrower gap. So a place that symmetry doesn't fix is usually taken from those bands, and is only rough.", "The change that spin–orbit coupling makes to the gap is from HSE06 made self-consistent with it.", "In our tests on five halides of Tl or Pb, HSE06's gap with the coupling was 0.4 to 1.0 eV narrower than the measured one.", "Coordinates of k are in the reciprocal axes of the conventional cell."], "values": {"band_gap_eV": 3.59, "gap_type": "direct", "valence_top_at": "near k = (1.01, 0, −0.35)", "conduction_bottom_at": "near k = (1.01, 0, −0.35)", "least_direct_gap_eV": 3.59, "band_gap_with_spin_orbit_eV": 3.22, "gap_type_with_spin_orbit": "indirect, but nearly direct", "least_direct_gap_with_spin_orbit_eV": 3.23}, "structure": {"cell": {"a": 11.16, "b": 4.069, "c": 7.395, "beta": 117.39}, "sites": [["Pb", "2a", 0, 0, 0], ["Pb", "2a", 0.3459, 0, 0.4904], ["O", "2a", 0.3772, 0, 0.8309], ["O", "2a", 0.9683, 0, 0.6552], ["H", "2a", 0.048, 0, 0.6349], ["H", "2a", 0.2958, 0, 0.8465], ["Br", "2a", 0.738, 0, 0.0506], ["Cl", "2a", 0.6045, 0, 0.4371]], "relaxed_in": "r²SCAN", "starting_structure": "a calculated one from the Open Quantum Materials Database"}, "ground_state": {"method": "r²SCAN", "program": "dft", "energy_above_hull_meV_per_atom": 5, "band_gap_eV": 3.15, "band_gap_with_spin_orbit_eV": 2.77, "magnetic_order": "none"}, "run_times": {"this_property": ["HSE06 single point with band energies, 2 runs (8 atoms): 13 s (30 k-points, bands at 3 k-points) and 18 s (36 k-points, bands at 5 k-points) on 16 vCPUs (Intel Xeon).", "HSE06+SOC single point with band energies (8 atoms, 30 k-points, bands at 3 k-points): 89 s on 16 vCPUs (Intel Xeon).", "Together these used 32 vCPU-minutes."]}}